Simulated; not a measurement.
{"formula": "Er6CoBr10", "space_group": "P-1", "property": "orbital make-up of the electronic states", "method": {"name": "r²SCAN+rVV10, with Löwdin's projections of the states", "program": "our DFT code", "known_error": "In our tests on 61 crystals, our DFT code and VASP agreed within 0.05 eV on a centre and 1 point on a share nine times in ten, but another choice of orbitals often changes a share by 10 to 60% of itself, and typically moves a centre by 0.1 eV, or by 0.3 for an early metal's d and 0.7 for a metal's p."}, "notes": ["Our DFT code projects the states on free atoms' orbitals, made orthogonal by Löwdin's method, and our own script averages over energy, so counts and shares are approximate.", "A shell's centre is the mean energy of the middle 80% of its filled states, over all its element's atoms, and its marks are the means around their 10% and 90% points. Its count includes its share of the bonds, so a formally empty shell has one too.", "Energies are from the valence-band top, and states are counted down to −12 eV, or −17 for Er 5d and Br 4p. A shell may have gaps between its marks, so its centre is a mean and needn't be a level. Weight in a distant band can pull a mark far out, and the centre too.", "The shares of the highest filled and the lowest empty state are means over any states that are degenerate with them. Those within 0.3 eV can differ, since a flatter band nearby can outweigh that state.", "The rest of the states lies in shells that aren't named, such as most elements' outer s, or in no orbital, as between the atoms. Most metals' empty p shells aren't projected on, so their neighbours' counts and shares take in part of that weight.", "The d shell of Er is wide enough to take in part of the neighbours' states, so its weight in the filled states can be too high.", "These states are calculated without spin–orbit coupling, which would split Br 4p.", "The remaining notes are on the crystal's structure and ground state.", "Er is calculated as trivalent, with its 4f electrons held in the core, so their moment and levels are left out. Its PAW file is pslibrary's, regenerated with an added f projector that was set by agreement with VASP.", "r²SCAN+rVV10 can choose the wrong magnetic order, or give one to a crystal that really has none."], "caution": "The crystal's structure or ground state is in some doubt; see the notes after the results.", "values": {"filled_shells": {"Er 5d": {"electrons_per_atom": 1.9, "centre_eV": -3.11, "lower_mark_eV": -6.7, "upper_mark_eV": -0.3}, "Co 3d": {"electrons_per_atom": 7.8, "centre_eV": -1.93, "lower_mark_eV": -2.2, "upper_mark_eV": -1.6}, "Br 4p": {"electrons_per_atom": 5.3, "centre_eV": -5.0, "lower_mark_eV": -6.3, "upper_mark_eV": -3.9}}, "shares_within_0.3_eV_of_the_valence_band_top_percent": {"Er 5d": 69, "Br 4p": 9, "Co 3d": 1, "the rest": 21}, "shares_within_0.3_eV_of_the_conduction_band_bottom_percent": {"Er 5d": 70, "Br 4p": 10, "the rest": 20}, "shares_of_the_highest_filled_state_percent": {"Er 5d": 68, "Br 4p": 11, "the rest": 21}, "shares_of_the_lowest_empty_state_percent": {"Er 5d": 68, "Br 4p": 10, "the rest": 21}, "other_spins_edge_below_the_valence_band_top_eV": 0.13, "other_spins_edge_above_the_conduction_band_bottom_eV": 0.8, "top_and_bottom_have_opposite_spins": false}, "structure": {"cell": {"a": 7.11, "b": 8.77, "c": 8.919, "alpha": 108.28, "beta": 97.33, "gamma": 105.54}, "sites": [["Er", "2i", 0.0289, 0.7131, 0.9134], ["Er", "2i", 0.1201, 0.0433, 0.7517], ["Er", "2i", 0.3629, 0.1362, 0.1775], ["Co", "1a", 0, 0, 0], ["Br", "2i", 0.088, 0.3739, 0.8204], ["Br", "2i", 0.2064, 0.7325, 0.6442], ["Br", "2i", 0.2656, 0.0899, 0.4661], ["Br", "2i", 0.3597, 0.4648, 0.2771], ["Br", "2i", 0.4499, 0.8141, 0.0893]], "relaxed_in": "r²SCAN+rVV10", "starting_structure": "a calculated one from the Materials Project"}, "ground_state": {"method": "r²SCAN+rVV10", "program": "our DFT code", "energy_above_hull_meV_per_atom": 0, "magnetic_order_without_4f_moments": "ferromagnetic", "kind_of_order_is_decided_in_this_method": false}, "notes_on_the_results": {"notes": ["The remaining notes are on the crystal's structure and ground state.", "The magnetic order is undecided, since the lowest states are too close to rank with confidence.", "The gap depends on the order: in r²SCAN+rVV10 and on the same k-points, another state, with opposed spins and no net moment, has a gap that is 0.11 eV wider.", "In r²SCAN+rVV10, a gap as narrow as this crystal's is often half the real one, or less."]}, "run_times": {"this_property": ["Our DFT code, r²SCAN+rVV10 single point with density of states (17 atoms, 80 k-points, 441-point k-mesh for the density of states, spin-polarised): 3.8 min on 16 vCPUs (AMD EPYC)."]}}